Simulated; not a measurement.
{"formula": "Fe3Rh3Ir2", "space_group": "Pmmm", "property": "relaxed structure and formation energy", "method": {"name": "r²SCAN", "program": "dft", "known_error": "On magnetic metals in our tests, it missed measured formation enthalpies by 0.08 eV per atom and volumes by 2% on average. Its competing phases and elements may have used any of our builds. Put on one zero, their energies agreed within 0.13 meV per atom in nine of ten, but about one magnetic run in fifty ended in another state."}, "notes": ["A learned potential took the relaxation's first steps, and DFT finished it. No distortion of lower symmetry was looked for, except any that an order of spins or orbitals brings, so the crystal may be unstable against one.", "The values with spin–orbit coupling rest on a further run, with no atom moved and the spins started along c. All the others leave it out.", "The hull is built from a list of measured and predicted phases of these elements, in the same method. Most of those were relaxed by a learned potential and then loosely by DFT, which in a few left the potential's cell as it was.", "In our tests the cohesive energies of 22 transition metals missed by 0.4 eV per atom on average, and a compound carries its elements' errors in proportion.", "The states at the Fermi level are averaged over about 0.1 eV.", "A label such as Fe1 counts that element's sites, in the structure's order.", "The formation energy is relative to ferromagnetic bcc Fe, fcc Rh and fcc Ir.", "Our list of phases has no other structure of this formula, so none was compared.", "r²SCAN puts the magnetic metals Cr, Fe and Co too low in energy beside many of their compounds, so one that has been made can seem unstable, most of all where that element is among its competing phases. In our tests, the formation energies of CoSb, Co₂P, Zr₂Co, HfCo₂, FeGe, FeSi and Cr₃Si lay about 0.1 to 0.2 eV per atom above measured ones, but those of Pt's alloys with Cr or Fe (CrPt₃, FePt, FePt₃ and Fe₃Pt) lay about as far below.", "r²SCAN can give a metal moments that are too large, or that the real one lacks, and can choose the wrong order."], "values": {"formation_energy_eV_per_atom": -0.111, "energy_above_hull_meV_per_atom": 71, "cohesive_energy_eV_per_atom": 5.68, "band_gap_eV": 0.0, "states_at_fermi_level_per_eV_per_atom": 0.75, "unenhanced_sommerfeld_coefficient_mJ_per_K2_per_mol_of_atoms": 1.77, "density_g_per_cm3": 13.33, "volume_Å3_per_atom": 13.41, "magnetic_order": "antiferromagnetic", "kind_of_order_is_decided_in_this_method": true, "net_moment_μB_per_formula_unit": 0.0, "formation_energy_with_spin_orbit_eV_per_atom": -0.111, "band_gap_with_spin_orbit_eV": 0.0, "states_at_fermi_level_with_spin_orbit_per_eV_per_atom": 0.76, "dimensions_of_bonding": 3, "is_polar": false, "nearest_neighbours_Å": {"Fe–Ir": 2.59, "Fe–Rh": 2.59, "Rh–Rh": 2.68}, "neighbours": {"Fe1": "4 Ir at 2.59 Å, 4 Rh at 2.60 Å and 4 Fe at 2.74 Å [cuboctahedron]", "Fe2": "4 Ir at 2.68 Å and 8 Rh (4 at 2.68 and 4 at 2.74 Å) [cuboctahedron]", "Fe3": "4 Rh at 2.59 Å, 4 Ir at 2.60 Å and 4 Fe at 2.74 Å [cuboctahedron]", "Rh1": "4 Rh at 2.68 Å, 4 Ir at 2.68 Å and 4 Fe at 2.74 Å [cuboctahedron]", "Rh2": "6 Fe (2 at 2.59, 2 at 2.60 and 2 at 2.68 Å), 2 Rh at 2.68 Å and 4 Ir at 2.74 Å [cuboctahedron]", "Ir": "6 Fe (2 at 2.59, 2 at 2.60 and 2 at 2.68 Å) and 6 Rh (2 at 2.68 and 4 at 2.74 Å) [cuboctahedron]"}, "shortest_distances_of_other_pairs_Å": {"Ir–Ir": 3.45}, "lowest_mixture_of_other_formulas": [{"formula": "FeRh", "space_group": "Pm-3m", "share_of_atoms": 0.694, "formation_energy_eV_per_atom": -0.235, "structure_is_from": "the Materials Project"}, {"formula": "FeIr7", "space_group": "Fm-3m", "share_of_atoms": 0.222, "formation_energy_eV_per_atom": -0.071, "structure_is_from": "Alexandria"}, {"formula": "RhIr2", "space_group": "Immm", "share_of_atoms": 0.083, "formation_energy_eV_per_atom": -0.027, "structure_is_from": "Alexandria"}], "energy_above_that_mixture_meV_per_atom": 71}, "structure": {"cell": {"a": 3.866, "b": 3.878, "c": 7.153}, "sites": [["Fe", "1a", 0, 0, 0], ["Fe", "1c", 0, 0, 0.5], ["Fe", "1f", 0.5, 0.5, 0], ["Rh", "1h", 0.5, 0.5, 0.5], ["Rh", "2r", 0, 0.5, 0.2412], ["Ir", "2s", 0.5, 0, 0.2411]], "relaxed_in": "r²SCAN", "before_relaxation": {"source": "a calculated one from the Alexandria database", "space_group": "Pmmm", "cell": {"a": 3.793, "b": 3.815, "c": 7.452}, "sites": [["Fe", "1a", 0, 0, 0], ["Fe", "1c", 0, 0, 0.5], ["Fe", "1f", 0.5, 0.5, 0], ["Rh", "1h", 0.5, 0.5, 0.5], ["Rh", "2r", 0, 0.5, 0.2445], ["Ir", "2s", 0.5, 0, 0.2413]]}}, "run_times": {"relaxation_and_ground_state": ["The learned potential PET-OMat, first guess at the structure, which DFT may not use (8 atoms): 8 s on 4 vCPUs (AMD EPYC).", "r²SCAN single point, 10 runs (8 atoms): from 7 s (392 k-points, light settings) to 19 s (448 k-points, spin-polarised, light settings) on 4 vCPUs (AMD EPYC), summing to 2.4 min.", "r²SCAN single point, 15 runs (spin-polarised): from 13 s (16 atoms, 200 k-points, light settings) to 40 s (16 atoms, 400 k-points) on 16 vCPUs (AMD EPYC), summing to 5.2 min.", "r²SCAN relaxation, 6 runs (spin-polarised): from 13 s (8 atoms, 392 k-points, 5 steps) to 48 s (16 atoms, 192 k-points, 5 steps) on 16 vCPUs (AMD EPYC), summing to 2.7 min.", "r²SCAN single point with band energies (16 atoms, 400 k-points, bands at 323 k-points, spin-polarised): 70 s on 16 vCPUs (AMD EPYC).", "r²SCAN single point with density of states (16 atoms, 108 k-points, 864-point k-mesh for the density of states, spin-polarised): 47 s on 16 vCPUs (AMD EPYC).", "r²SCAN+SOC single point with density of states (16 atoms, 108 k-points, 864-point k-mesh for the density of states): 1.8 min on 16 vCPUs (AMD EPYC).", "Together these used 3.3 vCPU-hours."]}}